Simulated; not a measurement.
{"formula": "YMg7", "space_group": "I4/mmm", "property": "electric field gradients and quadrupole couplings", "method": {"name": "r²SCAN", "program": "dft", "known_error": "In our tests on 74 crystals, 83 quadrupole couplings of various elements lay typically 10% from the measured ones, and within 25% four times in five, though small ones can be far off."}, "notes": ["The gradients are for atoms at rest. Vzz is the tensor's principal value of largest size. A coupling is the size of eQVzz/h, for the isotope's tabulated quadrupole moment Q (Stone, IAEA, INDC(NDS)-0833, 2021). A site's number counts its element's sites in the structure's order."], "caution": "Some of these results are doubtful; see the notes after them.", "values": {"sites": {"Y": {"Vzz_1e21_V_per_m2": 1.82, "asymmetry": 0.0}, "Mg1": {"Vzz_1e21_V_per_m2": 0.58, "asymmetry": 0.0, "Vzz_axis": "along c", "isotope": "25Mg", "quadrupole_coupling_size_MHz": 2.8, "highest_NQR_line_MHz": 0.84}, "Mg2": {"Vzz_1e21_V_per_m2": 0.0}, "Mg3": {"Vzz_1e21_V_per_m2": 0.55, "asymmetry": 0.03, "Vzz_axis": "at right angles to c", "isotope": "25Mg", "quadrupole_coupling_size_MHz": 2.62, "highest_NQR_line_MHz": 0.787}}}, "structure": {"cell": {"a": 4.598, "c": 18.148}, "sites": [["Y", "2a", 0, 0, 0], ["Mg", "2b", 0, 0, 0.5], ["Mg", "4e", 0, 0, 0.2453], ["Mg", "8g", 0, 0.5, 0.1305]], "relaxed_in": "r²SCAN", "starting_structure": "a calculated one from the Alexandria database"}, "ground_state": {"method": "r²SCAN", "program": "dft", "energy_above_hull_meV_per_atom": 10, "magnetic_order": "none"}, "notes_on_the_results": {"notes": ["At Mg2, Vzz is under 0.005 in size, and is counted as zero.", "At Y, a coarser mesh of k-points may change the gradient by up to a quarter, or by 0.04 × 10²¹ V/m² where it is small.", "The remaining notes are on the crystal's structure and ground state.", "Learned potentials relaxed some other structures of this formula and put them higher, and DFT didn't calculate them, so one may still be lower."]}, "run_times": {"this_property": ["r²SCAN single point with electric field gradients (8 atoms, 2,352 k-points): 9 s on 16 vCPUs (AMD EPYC).", "r²SCAN single point with electric field gradients (8 atoms, 1,125 k-points): 18 s on 4 vCPUs (AMD EPYC).", "Together these used 3.6 vCPU-minutes."]}}